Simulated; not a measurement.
{"formula": "NbSb2", "space_group": "C2/m", "property": "Mössbauer parameters", "of": {"nucleus": "121Sb"}, "method": {"name": "r²SCAN", "program": "dft", "known_error": "In our tests its isomer shifts missed 16 measured ones by 0.5 mm/s on average, and its quadrupole couplings missed 83 measured ones of various elements, three of them Sb's, by 10% in the median."}, "notes": ["The parameters are for atoms at rest. The coupling is eQVzz, for a tabulated quadrupole moment Q of −543 mb (Stone, IAEA, INDC(NDS)-0833, 2021). A site's number counts its element's sites in the structure's order.", "The isomer shift is against InSb, from the density at the nucleus by a straight line that is fitted to measured shifts. In our tests that line put InSb itself at +0.47 mm/s, and not at zero. How well it ranks similar crystals hasn't been tested.", "Spin–orbit coupling is left out, which can move the gradients at and beside Sb. In our tests it moved some heavy elements' by next to nothing, and Bi's in Bi₂Se₃ by over half."], "caution": "The crystal's structure or ground state is in some doubt; see the notes after the results.", "values": {"sites": {"Sb1": {"isomer_shift_mm_per_s": -0.07, "quadrupole_coupling_mm_per_s": 9.74, "Vzz_1e21_V_per_m2": -22.2, "asymmetry": 0.7, "Vzz_axis": "at 77° to its shortest bond (to Sb)"}, "Sb2": {"isomer_shift_mm_per_s": 0.34, "quadrupole_coupling_mm_per_s": 3.67, "Vzz_1e21_V_per_m2": -8.38, "asymmetry": 0.49, "Vzz_axis": "at 66° to its shortest bond (to Nb)"}}, "mean_isomer_shift_mm_per_s": 0.13}, "structure": {"cell": {"a": 10.283, "b": 3.678, "c": 8.402, "beta": 120.08}, "sites": [["Nb", "4i", 0.1519, 0, 0.1907], ["Sb", "4i", 0.1489, 0, 0.5354], ["Sb", "4i", 0.4047, 0, 0.1093]], "relaxed_in": "r²SCAN", "starting_structure": "a measured one from the Crystallography Open Database"}, "ground_state": {"method": "r²SCAN", "program": "dft", "energy_above_hull_meV_per_atom": 0, "magnetic_order": "none"}, "notes_on_the_results": {"notes": ["By Löwdin's projections, Sb1's valence shell holds 1.59 s and 3.30 p electrons, of which the p orbital along the axis of Vzz holds 1.25 electrons, and the two across it 1.03 each on average; Sb2's valence shell holds 1.59 s and 3.40 p electrons, of which the p orbital along the axis of Vzz holds 1.19 electrons, and the two across it 1.11 each on average. These counts move charge from anions to cations, so they compare only between sites with like neighbours, and to about 0.03 electron. They can explain a change of tens of percent in a gradient, but no smaller one. In a few test crystals an s electron was worth about −19 mm/s of shift, and a p electron +1.", "The remaining notes are on the crystal's structure and ground state.", "Learned potentials relaxed some other structures of this formula and put them higher, and DFT didn't calculate them, so one may still be lower."]}, "run_times": {"this_property": ["r²SCAN single point with electric field gradients, 2 runs (6 atoms): 7 s (1,470 k-points) and 14 s (2,916 k-points) on 16 vCPUs (AMD EPYC).", "r²SCAN single point (6 atoms, 756 k-points): 23 s on 4 vCPUs (AMD EPYC).", "Together these used 7.1 vCPU-minutes."]}}